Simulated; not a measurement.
{"material": "amorphous C₅₄Si₄₆ at 2.441 g/cm³", "family": "covalent amorphous films", "design": {"base": "Si", "second": "C", "second_percent": 54, "third": null, "third_percent": 0, "fourth": null, "fourth_percent": 0, "packing": 93}, "nominal_atomic_percent": {"C": 54.0, "Si": 46.0}, "method": "One cell of this glass, which learned potentials quenched from the melt and DFT then relaxed. One cell's values scatter about the glass's. Springs hindered gas molecules from forming while it was hot, and where there is Si they also hinder any O from bonding to C or H. The density is an input. So fast a quench leaves far more dangling bonds than a real film has, and the composition may really crystallise or unmix. VASP then calculated the cells in r²SCAN+rVV10 at one k-point, without spin. A cell counts as relaxed if no force is over 0.15 eV/Å. A learned potential proposes how the ions follow a strain or a field, and directions in which it slides are pinned. That can leave one cell's modulus a fifth too high. The moduli are Voigt's averages, an upper bound. Neighbours are counted within 0.4 Å of the sum of their covalent radii but not across four-membered rings, and their means are over the atoms other than hydrogen. The mean bond length averages each kind of bond's median, and leaves out bonds to hydrogen. The formation energy is from the elements' crystals and molecules, whose runs had their own cutoff and k-meshes, with no correction. The electrons' responses are plain r²SCAN's. The spectrum is of independent electrons on a finer mesh, with the empty bands raised by HSE06's shift. The index is at 633 nm, from ε∞ in a finite field, with that spectrum's dispersion. A defect's absorption can pull a cell's index below √ε∞.", "check_against_measurements": {"summary": "Against measurements on deposited films, at their measured densities, this method's mean error, and its root-mean-square error in a change, were: Young's modulus 15% high and 31% (9 cases, and 4 with no value); index 31% high and 76% (10 cases, and 7 with no value); dielectric constant κ 4% low and 23% (13 cases, and 1 with no value). Over amorphous materials of all sorts, they were 1% high and 2% for 50 bond lengths, and 1% high and 13% for 53 coordination numbers. The index did no better than predicting no change. No formation energy or thermal conductivity was compared.", "properties": {"Young's modulus": {"bar": "missed, with an error in a change of 31%, against a bar of 22% and 143% for predicting no change", "least_change_taken_as_resolved": "37%"}, "dielectric constant κ": {"bar": "missed, with an error in a change of 23%, against a bar of 15% and 40% for predicting no change", "least_change_taken_as_resolved": "27%"}, "mean bond length": {"bar": "missed, with an error in a change of 2.7% among films, against a bar of 2% and 22% for predicting no change", "least_change_taken_as_resolved": "4%"}, "mean coordination number": {"bar": "missed, with an error in a change of 13% (15% among films), against a bar of 10% and 69% for predicting no change", "least_change_taken_as_resolved": "17%"}}, "failed": {"refractive index": "an error in a change of 76%, against a bar of 3.5% and 18% for predicting no change"}}, "atoms_in_the_cell": {"C": 54, "Si": 46}, "density_g_per_cm3": 2.441, "youngs_modulus_gpa": 188.205, "mean_coordination": 3.7, "mean_bond_length_angstrom": 1.897, "formation_energy_ev_per_atom": 0.406, "pressure_gpa": -8.716, "bulk_modulus_gpa": 97.487, "shear_modulus_gpa": 79.867, "hse06_gap_between_levels_at_gamma_ev": 0.654, "failures": ["It gave no response to a field. Its ε∞ was very uneven or far too large, as a level in the gap can make it, and is left out."], "structure_from_the_learned_potential": {"cubic_cell_side_angstrom": 10.97, "positions_angstrom": {"C": [[1.081, 8.354, 8.897], [4.813, 0.576, 1.889], [9.263, 6.886, 2.606], [8.311, 2.876, 2.604], [6.111, 10.61, 6.84], [7.597, 5.019, 4.29], [10.201, 1.753, 0.777], [1.163, 2.786, 3.937], [3.387, 8.634, 2.592], [6.665, 7.424, 6.442], [5.661, 9.644, 4.375], [8.775, 1.576, 6.434], [9.581, 3.698, 2.729], [10.688, 5.398, 5.087], [9.661, 8.672, 1.14], [1.837, 0.65, 2.414], [7.527, 0.548, 0.582], [9.582, 8.08, 6.457], [9.139, 2.695, 5.402], [4.65, 8.596, 8.311], [7.896, 6.833, 1.965], [6.22, 1.964, 4.72], [5.48, 5.531, 8.786], [9.622, 8.364, 2.557], [3.745, 0.905, 4.768], [10.068, 1.377, 10.304], [2.065, 8.674, 7.974], [9.858, 5.244, 0.099], [6.632, 2.657, 7.915], [3.712, 3.848, 5.716], [0.801, 8.424, 4.451], [7.591, 1.404, 10.39], [5.069, 3.144, 10.768], [9.516, 4.197, 8.082], [10.609, 9.712, 0.506], [4.008, 3.377, 2.824], [0.914, 0.125, 5.884], [1.076, 7.225, 1.1], [3.912, 6.002, 0.778], [10.367, 10.482, 8.136], [2.921, 9.525, 0.147], [9.885, 0.398, 3.183], [3.404, 9.119, 8.43], [9.0, 9.358, 5.639], [2.075, 0.727, 9.151], [0.99, 3.576, 10.267], [2.669, 4.5, 5.756], [8.394, 5.184, 7.463], [8.756, 1.781, 9.735], [5.22, 0.123, 9.84], [2.182, 5.749, 3.13], [1.38, 3.852, 0.799], [5.277, 6.432, 3.64], [5.855, 8.788, 1.219]], "Si": [[8.252, 7.062, 7.402], [10.448, 3.693, 1.061], [9.971, 9.572, 3.931], [6.497, 4.522, 7.555], [6.012, 9.917, 8.589], [1.236, 8.686, 10.845], [2.015, 5.603, 1.188], [7.607, 3.111, 4.237], [0.977, 0.471, 7.749], [10.264, 2.306, 3.899], [6.805, 1.376, 6.468], [4.834, 4.928, 10.418], [5.416, 7.049, 7.854], [10.222, 6.758, 0.976], [0.812, 1.941, 9.546], [1.815, 7.639, 2.951], [10.814, 7.209, 5.41], [3.987, 5.353, 2.749], [9.799, 10.957, 6.443], [1.893, 9.383, 5.999], [2.085, 2.659, 2.256], [4.076, 8.066, 0.844], [8.556, 2.522, 8.112], [10.567, 4.555, 9.614], [9.772, 10.528, 9.935], [5.129, 8.344, 3.144], [5.338, 0.451, 3.718], [8.029, 8.679, 9.397], [4.728, 2.433, 1.41], [8.682, 1.262, 1.81], [6.933, 9.259, 5.742], [7.624, 8.168, 0.751], [4.32, 10.335, 5.748], [6.292, 5.86, 5.364], [5.899, 10.654, 0.655], [3.145, 10.422, 1.824], [10.338, 8.659, 8.159], [9.633, 4.334, 6.248], [6.792, 5.751, 2.803], [4.467, 2.621, 4.612], [0.1, 0.322, 1.701], [1.888, 1.038, 4.399], [9.362, 5.345, 3.686], [1.37, 4.643, 4.462], [3.392, 10.581, 9.628], [5.964, 1.928, 9.623]]}}, "structure_relaxed_by_dft": {"cubic_cell_side_angstrom": 10.97, "positions_angstrom": {"C": [[1.096, 8.344, 8.883], [4.867, 0.556, 1.889], [9.245, 6.891, 2.546], [8.199, 2.923, 2.514], [6.113, 10.613, 6.854], [7.615, 5.011, 4.311], [10.225, 1.783, 0.774], [1.153, 2.804, 3.949], [3.355, 8.629, 2.635], [6.656, 7.431, 6.454], [5.662, 9.633, 4.389], [8.764, 1.574, 6.423], [9.563, 3.697, 2.709], [10.686, 5.399, 5.082], [9.932, 8.665, 1.16], [1.872, 0.683, 2.424], [7.662, 0.406, 0.499], [9.58, 8.09, 6.462], [9.127, 2.692, 5.379], [4.631, 8.586, 8.336], [7.844, 6.801, 1.99], [6.21, 1.97, 4.721], [5.497, 5.538, 8.818], [9.575, 8.443, 2.48], [3.738, 0.908, 4.779], [10.073, 1.4, 10.288], [2.051, 8.726, 7.935], [9.837, 5.276, 0.061], [6.618, 2.662, 7.911], [3.742, 3.882, 5.729], [0.682, 8.438, 4.348], [7.623, 1.392, 10.356], [5.089, 3.137, 10.79], [9.552, 4.189, 8.05], [10.737, 9.752, 0.514], [3.982, 3.357, 2.836], [0.898, 0.126, 5.89], [1.133, 7.226, 1.089], [3.917, 5.991, 0.803], [10.313, 10.517, 8.171], [2.957, 9.51, 0.154], [9.904, 0.439, 3.176], [3.399, 9.163, 8.393], [8.98, 9.371, 5.64], [2.045, 0.685, 9.197], [1.004, 3.595, 10.27], [2.676, 4.506, 5.769], [8.396, 5.168, 7.445], [8.771, 1.839, 9.736], [5.232, 0.12, 9.853], [2.164, 5.749, 3.151], [1.383, 3.856, 0.834], [5.28, 6.396, 3.659], [5.762, 8.725, 1.227]], "Si": [[8.256, 7.038, 7.393], [10.447, 3.723, 1.05], [9.966, 9.599, 3.921], [6.507, 4.529, 7.565], [6.02, 9.925, 8.599], [1.286, 8.696, 10.833], [2.022, 5.591, 1.208], [7.607, 3.108, 4.207], [0.962, 0.446, 7.773], [10.265, 2.333, 3.881], [6.794, 1.387, 6.466], [4.85, 4.926, 10.445], [5.421, 7.058, 7.887], [10.274, 6.756, 0.965], [0.832, 1.935, 9.6], [1.783, 7.633, 2.939], [10.712, 7.221, 5.311], [3.969, 5.342, 2.781], [9.78, 10.966, 6.454], [1.892, 9.41, 5.976], [2.082, 2.682, 2.277], [4.003, 8.04, 0.884], [8.559, 2.54, 8.101], [10.569, 4.552, 9.604], [9.699, 10.533, 10.03], [5.11, 8.319, 3.169], [5.337, 0.444, 3.73], [8.055, 8.652, 9.46], [4.799, 2.434, 1.445], [8.686, 1.28, 1.778], [6.94, 9.27, 5.746], [7.319, 7.916, 0.675], [4.338, 10.367, 5.8], [6.31, 5.861, 5.352], [5.951, 10.615, 0.645], [3.166, 10.417, 1.842], [10.361, 8.701, 8.146], [9.63, 4.327, 6.227], [6.779, 5.625, 2.771], [4.455, 2.622, 4.621], [0.138, 0.376, 1.698], [1.886, 1.048, 4.407], [9.352, 5.351, 3.657], [1.368, 4.646, 4.478], [3.41, 10.577, 9.646], [5.977, 1.929, 9.633]]}}, "run_times": ["melt and quenches on learned NEPs in LAMMPS, and an anneal on PET-MAD-S 1.6, 6 runs (100 atoms): 3,160 to 5,399 s each on 4 vCPUs (AMD EPYC, Intel Xeon).", "r²SCAN+rVV10 relaxation in VASP, 6 runs (100 atoms): 525 to 880 s each on 16 vCPUs (AMD EPYC).", "r²SCAN response to a field in VASP, 3 runs (100 atoms): 2,096 to 2,686 s each on 16 vCPUs (AMD EPYC).", "r²SCAN+rVV10 force constants in VASP, 3 runs (100 atoms): 685 to 815 s each on 16 vCPUs (AMD EPYC).", "r²SCAN+rVV10 elastic constants in VASP, 6 runs (100 atoms): 644 to 1,517 s each on 16 vCPUs (AMD EPYC, Intel Xeon).", "HSE06 levels in VASP, 4 runs (100 atoms): 74 to 810 s each on 16 vCPUs (AMD EPYC, Intel Xeon).", "r²SCAN optical spectrum in VASP, 4 runs (100 atoms): 408 to 867 s each on 16 vCPUs (AMD EPYC).", "r²SCAN response to a field in VASP (again, by damped steps, as the Born charges had missed their sum rule) (100 atoms): 2,747 s on 16 vCPUs (Intel Xeon).", "r²SCAN response to a field in VASP, with no result: 120 s on 16 vCPUs (AMD EPYC)."]}